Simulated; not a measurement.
{"material": "amorphous Si₆₈Ca₃₂ oxynitride with 58% N", "nominal_atomic_percent": {"Ca": 13.9, "N": 32.81, "O": 23.76, "Si": 29.54}, "how_its_cells_were_made": "The learned potential PET-MAD-S 1.6 cooled 6 melts of about 99 atoms (starting temperature 3900 to 4400 K) at 85 to 96 K/ps, with its pressure corrected to DFT's, to 45% of their starting temperature, and then to 300 K in a few ps. VASP, in r²SCAN+rVV10 without spin, then relaxed each glass's atoms and volume at 0 K. Springs kept the hot anions from pairing. So fast a quench leaves more disorder than a real glass has, and the composition may really crystallise or unmix.", "cell": "Number 5 of 6. One cell's values scatter about the glass's.", "atoms_in_the_cell": {"Ca": 14, "N": 32, "O": 24, "Si": 29}, "structure": {"method": "A learned potential's quench, last relaxed in r²SCAN+rVV10 by our DFT code.", "cubic_cell_side_angstrom": 10.669, "positions_angstrom": {"Ca": [[2.04, 0.87, 5.61], [6.79, 9.57, 0.55], [9.09, 6.81, 7.67], [5.2, 7.64, 3.3], [10.51, 10.35, 1.8], [3.7, 5.3, 0.13], [8.38, 1.47, 10.04], [0.86, 3.71, 3.59], [4.89, 9.67, 6.91], [10.31, 9.39, 5.58], [5.39, 6.15, 7.26], [5.53, 2.46, 6.57], [8.78, 2.76, 2.01], [9.32, 7.18, 0.33]], "N": [[8.25, 6.98, 4.59], [1.22, 6.42, 1.19], [8.1, 9.32, 4.03], [3.97, 4.23, 6.56], [5.88, 5.53, 2.27], [1.74, 7.53, 3.8], [9.48, 4.95, 6.13], [4.44, 9.9, 10.36], [10.21, 1.07, 6.07], [9.64, 0.05, 8.55], [9.86, 2.98, 8.24], [8.13, 8.94, 6.76], [7.57, 4.83, 8.04], [0.33, 8.2, 7.85], [10.0, 7.98, 2.44], [4.26, 3.28, 1.01], [2.62, 9.77, 7.69], [7.11, 3.39, 10.53], [8.24, 0.34, 1.75], [0.32, 8.88, 10.57], [8.58, 8.58, 9.4], [5.11, 7.46, 0.57], [2.05, 4.98, 5.12], [1.35, 3.7, 10.27], [2.72, 7.66, 9.64], [3.73, 0.78, 2.27], [2.3, 0.82, 10.42], [4.24, 1.2, 8.32], [2.66, 6.92, 6.74], [2.44, 9.1, 1.55], [1.13, 10.29, 3.94], [6.74, 0.04, 8.71]], "O": [[10.41, 1.66, 0.48], [10.41, 5.7, 3.73], [5.54, 4.05, 4.57], [1.39, 1.47, 7.99], [8.01, 4.49, 3.7], [6.48, 2.84, 2.4], [7.44, 7.67, 1.87], [4.04, 6.13, 4.42], [9.77, 2.55, 3.98], [10.36, 5.39, 9.69], [3.31, 3.22, 3.7], [4.46, 0.82, 5.08], [1.79, 2.49, 1.86], [8.02, 2.67, 6.3], [5.95, 10.26, 3.09], [7.68, 1.13, 4.47], [5.14, 8.05, 8.46], [1.39, 4.67, 7.83], [5.84, 1.22, 0.21], [5.88, 8.11, 5.46], [5.27, 5.11, 9.3], [3.72, 9.3, 3.91], [7.4, 6.02, 10.54], [10.22, 4.4, 1.58]], "Si": [[0.48, 6.85, 2.82], [8.99, 1.84, 5.19], [2.15, 9.17, 3.32], [8.69, 3.92, 7.18], [0.38, 4.05, 8.88], [10.24, 9.13, 9.11], [7.57, 0.06, 3.23], [10.41, 1.35, 7.7], [2.5, 5.07, 6.77], [5.85, 2.78, 0.81], [2.52, 6.62, 4.99], [6.39, 6.52, 1.06], [8.52, 7.93, 3.16], [2.04, 8.16, 7.95], [3.25, 10.5, 0.84], [5.29, 0.53, 9.45], [6.83, 4.73, 9.56], [6.44, 4.3, 3.22], [9.01, 5.45, 4.64], [8.04, 9.74, 8.25], [4.4, 8.2, 9.88], [3.43, 2.49, 2.19], [0.5, 4.97, 0.47], [1.27, 2.11, 0.32], [4.5, 0.09, 3.64], [1.68, 8.03, 0.34], [7.47, 8.38, 5.37], [3.88, 4.43, 4.81], [2.67, 0.55, 8.65]]}}, "density": {"method": "The volume that VASP's r²SCAN+rVV10 gave after the learned potential's quench.", "known_error": "It was 4% from the measured density (root mean square) in 45 oxide glasses and dense films.", "g_per_cm3": 3.02}, "thermal_conductivity": {"method": "Calculated by the harmonic theory of Allen and Feldman, in r²SCAN+rVV10 without spin, by our plane-wave PAW DFT code. That relaxed the cell's atoms again at its volume, to 0.003 eV/Å, and found its force constants by perturbation theory, at 500 eV and Γ. They were interpolated to 4×4×4 wavevectors, with the long-ranged forces of the Born charges. A mode's diffusivity sums its couplings to the others by the heat flux, and we gave that sum's delta function a Gaussian's standard deviation of 1.5 meV, which is four spacings of the lower half of the modes. The modes have Bose–Einstein statistics, and the structure is frozen at every temperature. Anharmonicity, the long free paths of sound waves, any electrons' heat and a film's interfaces are left out.", "known_error": "It usually reads low, and it failed its check on films. For about 55 bulk oxide glasses at room temperature, it gave a median 0.8 of the measured value, and 0.65 to 1.1 for eight in ten. About a quarter of those were measured as diffusivities, which we multiplied by our own heat capacities. For 19 oxide and nitride films the median was 0.8 too, but that range was 0.5 to 1.6, and it predicted the changes between one laboratory's films no better than assuming none. In–Zn and In–Ga–Zn oxides read 0.45 to 0.75, and no oxide of Hf or Zr could be checked. Other temperatures are nearly unchecked, and the cold values can be much lower still, as Si₃N₄'s was at 100 K.", "at_300_k_w_per_m_k": 1.06, "along_x_y_and_z_at_300_k_w_per_m_k": [1.05, 1.01, 1.13], "by_temperature_w_per_m_k": {"100 K": 0.462, "150 K": 0.692, "200 K": 0.856, "250 K": 0.974, "300 K": 1.06, "400 K": 1.18, "500 K": 1.24, "600 K": 1.29}}, "dielectric_response": {"method": "Perturbation theory in r²SCAN+rVV10 by our DFT code, on a shifted 2×2×2 mesh, with the ions' part from the harmonic modes at Γ. One soft mode can dominate that part in a cell.", "known_error": "These weren't themselves checked against measurements. In 356 oxide cells both constants were a median 2% above those of a method in VASP, whose static constant erred by about 25% against measured oxides. That one was 1.6 to 1.8 times too high for five of nine films with much La or Zr, and only 0.4 to 0.6 of the four highest measured constants, those of Nb₂O₅, SrTa₂O₆, LaLuO₃ and a bismuth borate.", "electronic_dielectric_constant": 3.58, "static_dielectric_constant": 9.8, "mean_born_charges_e": {"Ca": 2.4, "N": -2.37, "O": -2.04, "Si": 3.14}}, "run_times": ["r²SCAN+rVV10 relaxation, perturbation theory with a field and Allen–Feldman sums in our DFT code (99 atoms): 373 s on 16 vCPUs (AMD EPYC)."]}